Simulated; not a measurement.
{"material": "amorphous SiO₂/largely crystalline HfO₂ with an oxide layer of 75% Yb and 25% Ta", "family": "dipole layers between amorphous silica and largely crystalline hafnia", "design": {"dopant": "Yb", "codopant": "Ta", "share": 25}, "added_cations_1e14_per_cm2": {"Ta": 1.81, "Yb": 5.44}, "method": "Learned potentials made this structure. NEP89 quenched the two films, and PET-MAD relaxed them, and then, with every mass set to 25 u, melted the middle of the stack at 5000 K, held it at 3200 K for 4.5 ps, cooled it to 1400 K in 9 ps and then to 100 K, and relaxed it. r²SCAN in VASP at 420 eV (PAW, Γ point, dipole correction) then relaxed it for up to 12 steps, towards 0.12 eV/Å. Atoms tagged 0 stayed where the potentials put them, and those tagged 2 moved as one body. A threshold shift is the vacuum step of a blank, which is the same stack with a layer of HfO₂, less this stack's. The learned potential is poor for open 4f shells, so it melted Lu in place of Yb, and only the DFT relaxation tells the two apart. There Yb is trivalent, with its 4f electrons held in the core, so their levels are left out of the gap. Our DFT code has no PAW file of Eu, Gd or Yb with 4f in the core, so VASP calculated these cells. The undoped ones are our DFT code's.", "check_against_measurements": "This method missed its check: for six elements, differences between mean shifts were 0.32 V off, where 0.25 was allowed and predicting no change gives 0.44. That supports a large change's direction, and not its size. The other quantities are unchecked. No measured shift was compared for Yb.", "limits": "There is no silicon channel, gate metal or fixed charge, and the layer was put at the interface by hand. The potentials have no explicit long-range electrostatics. PET-MAD's energies favour large dipoles more than r²SCAN's do, so it probably exaggerates differences between layers. The slab's free faces can set its gap. The melt's height is fixed by an assumed volume for each oxide, which the added thickness mostly repeats.", "note": "This is one small glass. Its step scatters from glass to glass by 0.6 to 1.2 V, depending on the layer, so only the mean of many is a prediction. A state's shares are of its weight inside VASP's PAW spheres, and another division would give other shares.", "zero_of_the_shifts": "The blank only adds HfO₂ to HfO₂, which should shift nothing, yet its vacuum step lies 0.26 ± 0.05 V from that of the stack with no layer, for an unknown cause. So the zero of these shifts is unsure by about that much, and those from the blank were mostly more negative than the measured ones.", "threshold_shift_of_all_cells_V": {"mean": 0.003, "standard_error": 0.075, "cells": 128, "mean_from_the_stack_with_no_layer": 0.268}, "r2SCAN": {"vacuum_step_hafnia_less_silica_eV": -1.61, "slab_gap_eV": 3.737, "highest_filled_state_shares": {"O": 0.93, "Si": 0.0, "Hf": 0.05, "Yb": 0.03, "Ta": 0.0}, "lowest_empty_state_shares": {"O": 0.15, "Si": 0.0, "Hf": 0.19, "Yb": 0.0, "Ta": 0.67}, "threshold_shift_V": -0.03, "largest_force_left_eV_per_angstrom": 0.229, "dopants": {"Ta": {"effective_coordination_number": 5.13, "oxygen_bond_angstrom": 1.947, "share_of_its_oxygens_on_Si": 0.0, "share_of_its_oxygens_on_Hf": 0.73}, "Yb": {"effective_coordination_number": 4.87, "oxygen_bond_angstrom": 2.173, "share_of_its_oxygens_on_Si": 0.46, "share_of_its_oxygens_on_Hf": 0.46}}, "Si_O_Si_bridges": 42, "oxygens_on_one_Si": 12, "O_O_bonds": 0}, "HSE06_on_that_structure": {"slab_gap_eV": 4.853}, "structure_from_the_learned_potentials": {"cell_angstrom": [10.5, 10.5, 29.0], "elements": "O O Si O Si O Si O O O O Si O Si O O Si O O O O O O Si O O O O Si O O O Si Si Si O O Si O O Si O Si O O Si Si O O Si O Si Si O Si Si O O O O O O O O O O O Si O O Si Si O O Hf Hf O O O Hf Hf O O O O Hf Hf O Hf O Hf Hf O O O O O O O Hf Hf O O O O O O O O O Hf Hf O O O Hf Hf O O Hf O Hf O O O O Hf O Hf Hf O Hf Hf O O O O O Hf O Hf O O O O O Yb O Yb O Yb O Yb O Yb Ta Ta O O O O O O O O Yb", "tags": "0000110011101101010100000011000010000101101100111010111101000110010010101112212211121221222121112122111121111221121212222122211122211222121212211111111111111111111111", "positions_angstrom": [[2.664, 7.051, 7.325], [5.564, 3.476, 7.797], [6.219, 0.589, 6.827], [2.446, 10.055, 8.737], [4.056, 3.918, 11.771], [8.812, 1.242, 10.24], [6.163, 3.412, 6.296], [1.375, 8.033, 5.293], [1.409, 9.868, 13.348], [7.186, 6.714, 10.182], [10.077, 7.262, 11.921], [8.824, 4.387, 7.114], [6.265, 8.396, 12.215], [6.477, 2.163, 12.049], [7.292, 1.156, 7.939], [1.192, 5.564, 10.692], [5.41, 6.345, 5.803], [3.972, 7.089, 9.656], [6.736, 7.254, 5.494], [0.258, 10.28, 9.964], [0.376, 8.959, 7.544], [8.032, 5.595, 7.794], [9.531, 3.603, 8.355], [0.558, 3.048, 8.377], [3.46, 4.846, 8.375], [6.916, 9.828, 6.092], [7.837, 2.71, 12.702], [6.502, 2.18, 10.416], [0.179, 8.973, 5.946], [4.008, 6.889, 5.109], [3.392, 2.081, 8.397], [5.607, 4.732, 5.479], [1.038, 4.037, 11.226], [7.649, 8.38, 6.284], [3.836, 6.4, 8.252], [9.908, 4.815, 5.974], [5.872, 1.86, 5.83], [0.928, 0.893, 13.626], [5.21, 6.528, 7.401], [1.322, 7.999, 9.92], [8.876, 3.922, 13.117], [7.77, 8.082, 7.895], [5.936, 9.854, 11.532], [9.64, 6.78, 9.381], [9.162, 8.438, 5.647], [3.307, 0.58, 7.774], [8.083, 6.807, 8.862], [0.769, 7.105, 14.643], [10.154, 4.029, 12.08], [0.934, 4.253, 5.868], [2.45, 3.701, 12.021], [4.21, 3.451, 8.661], [7.348, 1.039, 9.586], [6.312, 0.613, 12.493], [1.06, 9.302, 8.987], [9.883, 0.411, 11.157], [0.987, 2.714, 5.247], [4.415, 3.606, 10.258], [1.383, 4.032, 7.398], [1.86, 5.415, 5.235], [4.829, 0.07, 7.523], [1.027, 3.058, 9.918], [0.33, 1.384, 12.171], [2.594, 0.757, 6.32], [7.766, 3.491, 6.315], [7.917, 5.213, 13.134], [0.278, 0.039, 5.439], [2.464, 6.873, 5.705], [4.312, 9.705, 11.576], [0.528, 1.597, 7.628], [0.296, 6.901, 10.499], [1.073, 1.298, 6.098], [7.649, 7.311, 19.497], [10.088, 10.318, 20.262], [2.901, 2.115, 16.333], [2.474, 8.662, 23.471], [1.004, 8.665, 22.077], [10.213, 0.787, 14.73], [8.974, 8.673, 21.87], [2.476, 1.66, 23.47], [5.845, 8.642, 19.566], [4.714, 2.641, 15.665], [3.141, 5.248, 15.02], [1.328, 10.414, 23.891], [6.287, 1.54, 18.545], [2.475, 5.158, 23.468], [10.392, 3.412, 22.355], [4.89, 10.374, 20.195], [7.729, 5.164, 23.455], [3.773, 6.911, 23.84], [5.138, 6.913, 22.365], [4.194, 1.662, 19.48], [3.772, 10.412, 23.846], [7.826, 3.598, 19.513], [4.082, 0.753, 17.472], [1.722, 0.313, 16.882], [8.975, 1.663, 21.873], [1.958, 1.676, 19.355], [1.007, 5.161, 22.072], [5.136, 10.412, 22.367], [1.284, 3.736, 18.639], [8.151, 8.169, 14.206], [1.897, 9.014, 18.929], [7.656, 2.032, 16.044], [3.721, 8.666, 21.885], [0.959, 2.975, 16.793], [10.195, 7.008, 20.238], [3.296, 3.378, 18.117], [5.649, 6.722, 15.17], [6.25, 8.664, 22.071], [5.139, 3.412, 22.364], [6.519, 8.523, 15.221], [10.422, 3.658, 20.172], [6.252, 1.661, 22.078], [7.046, 9.688, 16.743], [10.394, 6.913, 22.353], [0.966, 7.097, 18.48], [9.025, 6.916, 23.823], [6.582, 10.411, 23.889], [7.727, 8.664, 23.456], [8.978, 5.165, 21.87], [9.021, 5.102, 19.76], [1.328, 3.413, 23.891], [9.024, 10.416, 23.833], [3.724, 1.66, 21.884], [7.556, 9.95, 19.728], [6.079, 0.954, 16.469], [2.257, 7.266, 16.987], [7.73, 1.662, 23.46], [10.39, 10.416, 22.358], [3.772, 3.408, 23.84], [3.147, 9.256, 17.323], [8.03, 1.615, 19.512], [6.252, 5.164, 22.07], [6.583, 3.416, 23.886], [1.331, 6.91, 23.886], [4.934, 3.327, 20.257], [9.023, 3.414, 23.826], [0.746, 0.267, 18.648], [3.724, 5.159, 21.884], [9.593, 2.201, 15.95], [1.006, 1.664, 22.075], [6.584, 6.915, 23.884], [5.075, 6.927, 20.24], [9.974, 8.631, 18.189], [5.384, 10.199, 14.864], [4.103, 5.165, 19.704], [3.184, 7.713, 13.251], [3.556, 9.97, 13.595], [2.098, 5.547, 19.245], [4.406, 7.356, 11.571], [6.66, 10.12, 10.093], [5.103, 4.764, 14.551], [4.547, 5.329, 12.423], [10.134, 8.64, 13.606], [2.541, 7.028, 14.935], [8.975, 8.646, 19.792], [9.517, 3.572, 14.571], [5.117, 2.938, 12.634], [2.28, 1.54, 14.336], [3.197, 8.876, 15.407], [9.193, 9.83, 12.096], [9.521, 1.441, 18.138], [4.874, 8.506, 17.915], [10.275, 5.344, 18.165], [7.932, 7.035, 12.139]]}, "structure_after_r2SCAN": {"cell_angstrom": [10.5, 10.5, 29.0], "elements": "O O Si O Si O Si O O O O Si O Si O O Si O O O O O O Si O O O O Si O O O Si Si Si O O Si O O Si O Si O O Si Si O O Si O Si Si O Si Si O O O O O O O O O O O Si O O Si Si O O Hf Hf O O O Hf Hf O O O O Hf Hf O Hf O Hf Hf O O O O O O O Hf Hf O O O O O O O O O Hf Hf O O O Hf Hf O O Hf O Hf O O O O Hf O Hf Hf O Hf Hf O O O O O Hf O Hf O O O O O Yb O Yb O Yb O Yb O Yb Ta Ta O O O O O O O O Yb", "tags": "0000110011101101010100000011000010000101101100111010111101000110010010101112212211121221222121112122111121111221121212222122211122211222121212211111111111111111111111", "positions_angstrom": [[2.664, 7.051, 7.325], [5.564, 3.476, 7.797], [6.219, 0.589, 6.827], [2.446, 10.055, 8.737], [4.086, 3.87, 11.735], [8.881, 1.234, 10.26], [6.163, 3.412, 6.296], [1.375, 8.033, 5.293], [1.547, 9.828, 13.16], [6.916, 6.79, 10.152], [10.417, 7.204, 11.989], [8.824, 4.387, 7.114], [6.542, 8.475, 12.397], [6.526, 2.173, 11.973], [7.292, 1.156, 7.939], [1.137, 5.443, 10.428], [5.41, 6.345, 5.803], [3.924, 7.091, 9.654], [6.736, 7.254, 5.494], [0.25, 10.18, 9.941], [0.376, 8.959, 7.544], [8.032, 5.595, 7.794], [9.531, 3.603, 8.355], [0.558, 3.048, 8.377], [3.46, 4.846, 8.375], [6.916, 9.828, 6.092], [7.826, 2.828, 12.635], [6.543, 2.146, 10.344], [0.179, 8.973, 5.946], [4.008, 6.889, 5.109], [3.392, 2.081, 8.397], [5.607, 4.732, 5.479], [1.072, 3.983, 11.135], [7.649, 8.38, 6.284], [3.836, 6.4, 8.252], [9.908, 4.815, 5.974], [5.872, 1.86, 5.83], [1.068, 0.846, 13.468], [5.21, 6.528, 7.401], [1.297, 7.884, 9.748], [8.922, 4.002, 12.994], [7.77, 8.082, 7.895], [6.168, 9.838, 11.531], [9.362, 6.822, 9.743], [9.162, 8.438, 5.647], [3.307, 0.58, 7.774], [7.928, 6.803, 8.879], [1.067, 6.948, 14.56], [10.2, 3.993, 11.979], [0.934, 4.253, 5.868], [2.475, 3.743, 11.97], [4.21, 3.451, 8.661], [7.442, 1.016, 9.561], [6.504, 0.629, 12.444], [1.084, 9.265, 8.954], [9.918, 0.321, 11.141], [0.987, 2.714, 5.247], [4.455, 3.567, 10.235], [1.383, 4.032, 7.398], [1.86, 5.415, 5.235], [4.829, 0.07, 7.523], [1.075, 2.941, 9.89], [0.382, 1.33, 12.067], [2.594, 0.757, 6.32], [7.766, 3.491, 6.315], [8.018, 5.328, 12.902], [0.278, 0.039, 5.439], [2.464, 6.873, 5.705], [4.58, 9.579, 11.408], [0.528, 1.597, 7.628], [0.348, 6.843, 10.475], [1.073, 1.298, 6.098], [7.888, 7.089, 19.101], [10.319, 10.114, 19.832], [3.094, 2.038, 16.024], [2.648, 8.496, 23.02], [1.178, 8.498, 21.627], [10.369, 0.75, 14.586], [9.149, 8.507, 21.42], [2.65, 1.494, 23.02], [6.071, 8.49, 19.204], [4.922, 2.546, 15.428], [3.427, 5.039, 14.839], [1.502, 10.247, 23.441], [6.468, 1.392, 18.23], [2.649, 4.992, 23.018], [10.566, 3.245, 21.905], [5.089, 10.208, 19.797], [7.903, 4.997, 23.004], [3.947, 6.744, 23.39], [5.312, 6.746, 21.915], [4.376, 1.508, 19.12], [3.946, 10.245, 23.395], [8.035, 3.468, 19.048], [4.274, 0.65, 17.162], [1.965, 0.194, 16.532], [9.149, 1.496, 21.422], [2.164, 1.528, 18.976], [1.181, 4.994, 21.622], [5.31, 10.246, 21.917], [1.459, 3.631, 18.291], [8.446, 7.944, 14.08], [2.057, 8.891, 18.52], [7.785, 1.959, 15.778], [3.895, 8.5, 21.434], [1.134, 2.852, 16.486], [10.431, 6.861, 19.81], [3.467, 3.283, 17.789], [5.761, 6.691, 14.896], [6.424, 8.497, 21.621], [5.313, 3.245, 21.914], [6.691, 8.46, 14.781], [10.58, 3.508, 19.766], [6.427, 1.494, 21.628], [7.278, 9.622, 16.271], [10.568, 6.746, 21.903], [1.21, 6.944, 18.073], [9.2, 6.749, 23.373], [6.756, 10.244, 23.439], [7.902, 8.497, 23.006], [9.152, 4.998, 21.42], [9.185, 4.99, 19.316], [1.502, 3.246, 23.441], [9.198, 10.249, 23.383], [3.898, 1.493, 21.434], [7.77, 9.779, 19.296], [6.236, 0.825, 16.148], [2.696, 7.067, 16.775], [7.904, 1.495, 23.01], [10.564, 10.249, 21.907], [3.947, 3.241, 23.39], [3.389, 9.154, 17.015], [8.2, 1.485, 19.145], [6.427, 4.997, 21.62], [6.757, 3.249, 23.436], [1.505, 6.743, 23.436], [5.127, 3.182, 19.85], [9.197, 3.248, 23.376], [0.951, 0.167, 18.239], [3.898, 4.992, 21.434], [9.698, 2.19, 15.725], [1.18, 1.497, 21.625], [6.758, 6.748, 23.434], [5.274, 6.766, 19.807], [10.178, 8.418, 17.708], [5.426, 10.129, 14.615], [4.294, 5.006, 19.234], [3.469, 7.574, 13.012], [3.663, 9.81, 13.338], [2.266, 5.416, 18.917], [4.851, 7.217, 11.385], [6.881, 10.049, 10.082], [5.404, 4.655, 14.358], [4.718, 5.242, 12.317], [10.399, 8.54, 13.654], [2.871, 6.853, 14.707], [9.203, 8.477, 19.322], [9.536, 3.652, 14.452], [5.121, 2.839, 12.561], [2.438, 1.52, 14.083], [3.289, 8.764, 15.133], [9.286, 9.684, 12.08], [9.695, 1.308, 17.791], [5.156, 8.462, 17.544], [10.486, 5.207, 17.765], [8.249, 7.179, 11.944]]}, "run_times": ["melt and quench of 2 cells with the learned potential PET-MAD, 64 runs (166 atoms): 2,061 to 5,567 s each on 4 vCPUs (AMD EPYC, Intel Xeon).", "r²SCAN relaxation in VASP, 128 runs (166 atoms): 935 to 7,889 s each on 16 vCPUs (AMD EPYC, Intel Xeon).", "HSE06 single point in VASP, 4 runs (166 atoms): 1,552 to 1,945 s each on 16 vCPUs (AMD EPYC)."]}